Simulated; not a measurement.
{"material": "amorphous Sb₅₀Se₅₀", "family": "infrared chalcogenide glasses", "design": {"base": "Sb", "second": "Se", "second_percent": 50, "third": null, "third_percent": 0, "fourth": null, "fourth_percent": 0}, "nominal_atomic_percent": {"Sb": 50.0, "Se": 50.0}, "method": "One cell of this glass, which learned potentials quenched from the melt and DFT then relaxed. One cell's values scatter about the glass's. The melts were cooled under a load, which was chosen to bring six trial glasses near their measured densities. So fast a quench leaves more disorder than a real glass has, and the composition may really crystallise or unmix. VASP then calculated the cells in r²SCAN+rVV10 at one k-point, without spin. A learned potential proposes how the ions follow a strain or a field, and directions in which it slides are pinned. That can leave one cell's modulus a fifth too high. The moduli are Voigt's averages, an upper bound. Neighbours are counted within 0.4 Å of the sum of their covalent radii but not across four-membered rings, and their means are over the atoms. The mean bond length averages each kind of bond's median. The formation energy is from the elements' crystals and molecules, with no correction. The electrons' responses are plain r²SCAN's. The spectrum is of independent electrons on a finer mesh, with the empty bands raised by HSE06's shift. Tauc's line is fitted where α is 100,000 to 400,000 per cm. The index is at 1550 nm, from that spectrum alone. The index leaves out the defects' absorption, below the Tauc gap or under 0.25 eV in r²SCAN. A nearly gapless cell's index can be a fifth from the others'.", "check_against_measurements": {"summary": "Against measurements on chalcogenide films and glasses, this method's mean error, and its root-mean-square error in a change, were: density 3% low and 4% (32 cases, and 1 with no value); Young's modulus 14% low and 20% (32 cases); index 7% high and 11% (18 cases); dielectric constant κ 4% high and 24% (8 cases, and 2 with no value); Tauc gap 22% low and 29% (27 cases). Over amorphous materials of all sorts, they were 1% high and 2% for 50 bond lengths, and 1% high and 13% for 53 coordination numbers. Between like materials the Tauc gap did no better than predicting no change. There were too few cases to judge dielectric constant κ. No formation energy or thermal conductivity was compared.", "properties": {"density": {"bar": "met", "least_change_taken_as_resolved": "10%"}, "Young's modulus": {"bar": "missed, with an error in a change of 20%, against a bar of 13% and 44% for predicting no change", "least_change_taken_as_resolved": "22%"}, "refractive index": {"bar": "missed, with an error in a change of 11%, against a bar of 3.5% and 22% for predicting no change", "least_change_taken_as_resolved": "13%"}, "mean bond length": {"bar": "missed, with an error in a change of 2.7% among films, against a bar of 2% and 22% for predicting no change", "least_change_taken_as_resolved": "4%"}, "mean coordination number": {"bar": "missed, with an error in a change of 13% (15% among films), against a bar of 10% and 69% for predicting no change", "least_change_taken_as_resolved": "17%"}}, "failed": {"Tauc gap, between like materials": "an error in a change of 29%, against a bar of 9% and 24% for predicting no change"}}, "atoms_in_the_cell": {"Sb": 50, "Se": 50}, "density_g_per_cm3": 5.388, "youngs_modulus_gpa": 21.611, "mean_coordination": 2.6, "mean_bond_length_angstrom": 2.695, "formation_energy_ev_per_atom": -0.133, "bulk_modulus_gpa": 17.579, "shear_modulus_gpa": 8.343, "failures": [], "structure_from_the_learned_potential": {"cubic_cell_side_angstrom": 14.417, "positions_angstrom": {"Sb": [[6.913, 12.909, 6.966], [3.99, 7.652, 12.661], [8.013, 2.15, 12.392], [4.788, 4.887, 5.941], [5.175, 8.96, 0.507], [1.551, 3.317, 2.167], [7.869, 1.996, 4.487], [8.847, 11.094, 3.618], [10.526, 13.996, 6.035], [6.703, 5.434, 2.629], [14.274, 8.803, 8.438], [10.5, 3.672, 7.018], [13.806, 5.285, 12.081], [2.963, 12.525, 6.244], [9.361, 7.869, 7.576], [11.803, 7.498, 9.083], [8.302, 1.046, 7.185], [12.503, 10.573, 3.96], [3.203, 7.323, 1.85], [5.644, 5.622, 9.417], [2.5, 10.598, 10.142], [10.338, 8.199, 11.626], [1.379, 13.533, 12.252], [0.837, 9.774, 4.409], [4.345, 1.231, 12.606], [12.841, 1.674, 10.76], [9.563, 5.324, 14.022], [11.997, 13.098, 0.452], [13.618, 7.232, 0.944], [12.615, 4.675, 8.768], [10.291, 4.708, 10.551], [3.555, 11.309, 0.135], [13.959, 7.533, 5.862], [5.282, 10.955, 10.54], [13.599, 1.009, 14.325], [5.141, 9.957, 4.007], [0.077, 4.63, 5.725], [5.338, 5.287, 13.7], [1.352, 10.661, 12.79], [8.583, 11.616, 12.308], [14.209, 13.317, 7.659], [10.611, 2.777, 3.582], [10.505, 11.367, 9.025], [4.634, 1.992, 4.285], [0.872, 14.192, 3.107], [2.69, 4.979, 9.414], [8.278, 13.936, 1.279], [2.168, 2.071, 9.46], [4.671, 14.347, 2.123], [10.158, 7.575, 2.488]], "Se": [[11.584, 8.266, 5.083], [2.145, 5.805, 6.955], [13.663, 13.391, 5.133], [11.613, 9.532, 1.586], [1.064, 6.644, 10.61], [10.619, 13.918, 2.545], [5.246, 12.302, 12.779], [0.204, 1.818, 7.878], [13.301, 13.528, 11.432], [13.278, 10.756, 7.079], [8.632, 9.295, 9.656], [8.602, 5.569, 8.648], [0.748, 5.569, 3.379], [5.302, 3.388, 8.024], [6.935, 12.775, 4.335], [5.538, 7.052, 7.28], [2.525, 0.656, 0.906], [9.578, 2.281, 10.18], [7.516, 8.922, 4.26], [0.751, 2.56, 11.635], [11.679, 5.577, 1.616], [7.47, 4.982, 12.172], [8.43, 3.82, 1.466], [6.011, 1.612, 0.079], [11.994, 1.884, 5.692], [5.928, 8.465, 11.111], [12.941, 7.768, 12.825], [9.36, 11.317, 6.699], [4.5, 10.447, 6.534], [7.432, 4.588, 5.062], [7.843, 11.368, 1.18], [3.62, 3.822, 12.428], [1.957, 2.227, 4.586], [9.289, 13.981, 13.258], [4.052, 7.58, 4.274], [13.543, 2.171, 2.256], [4.589, 3.961, 2.41], [0.769, 5.341, 14.287], [4.58, 0.046, 6.688], [2.997, 12.526, 3.606], [8.664, 7.645, 0.219], [11.82, 2.45, 13.112], [14.119, 12.182, 1.67], [11.037, 10.617, 12.272], [10.953, 5.064, 4.865], [11.698, 13.923, 8.378], [1.485, 9.307, 1.873], [6.238, 1.295, 10.776], [2.607, 13.239, 9.931], [8.748, 12.98, 10.066]]}}, "structure_relaxed_by_dft": {"cubic_cell_side_angstrom": 14.57, "positions_angstrom": {"Sb": [[6.8, 13.067, 7.297], [3.972, 7.654, 12.955], [8.383, 2.014, 12.563], [4.921, 5.2, 5.925], [5.223, 9.043, 0.57], [1.689, 3.435, 2.242], [8.185, 1.369, 4.292], [8.633, 11.61, 3.755], [10.558, 13.998, 6.144], [6.748, 5.789, 2.647], [14.465, 8.496, 7.691], [10.737, 3.496, 7.208], [14.209, 5.426, 12.276], [2.878, 12.723, 6.446], [9.861, 7.467, 7.522], [12.256, 7.447, 9.217], [8.333, 1.033, 7.151], [12.695, 11.08, 3.59], [3.194, 7.503, 2.016], [5.496, 5.497, 9.506], [2.292, 10.739, 10.292], [9.367, 8.561, 11.715], [1.357, 13.605, 12.487], [0.631, 9.843, 4.372], [4.545, 1.203, 12.787], [13.191, 1.576, 10.834], [9.581, 5.53, 14.195], [12.236, 13.489, 0.3], [13.81, 7.295, 0.949], [12.808, 4.616, 9.016], [10.484, 4.679, 10.729], [3.725, 11.437, 0.044], [13.524, 7.55, 5.083], [5.147, 10.779, 10.48], [13.95, 1.232, 14.479], [5.053, 10.275, 4.173], [0.345, 3.953, 5.752], [5.465, 5.274, 13.845], [1.387, 10.719, 13.018], [8.769, 11.272, 12.589], [14.193, 13.071, 7.843], [10.592, 3.014, 3.706], [10.434, 11.313, 9.157], [5.32, 2.134, 4.305], [0.839, 14.465, 3.306], [2.598, 4.938, 9.411], [8.683, 0.004, 1.262], [2.35, 1.913, 9.382], [4.822, 0.053, 2.19], [10.33, 7.887, 2.539]], "Se": [[11.344, 8.993, 5.042], [1.957, 5.676, 7.018], [13.808, 13.455, 5.32], [11.851, 9.694, 1.405], [1.346, 6.779, 10.758], [11.012, 14.297, 2.465], [5.414, 12.1, 12.71], [0.372, 1.623, 7.872], [13.485, 13.556, 11.558], [13.088, 10.671, 7.269], [8.647, 9.188, 9.168], [8.832, 5.393, 8.801], [0.839, 5.526, 3.65], [5.41, 3.448, 7.887], [6.555, 12.919, 4.686], [5.435, 7.185, 7.577], [2.556, 0.734, 1.145], [9.866, 2.185, 10.379], [7.478, 9.302, 4.217], [1.018, 2.251, 11.653], [11.779, 5.79, 1.822], [7.541, 5.355, 12.334], [8.446, 4.102, 1.52], [6.096, 1.554, 0.226], [12.117, 1.857, 5.604], [5.709, 8.324, 11.131], [12.971, 7.596, 13.046], [9.292, 11.61, 6.803], [4.32, 10.567, 6.698], [7.422, 5.344, 5.063], [7.696, 12.138, 1.366], [3.857, 3.754, 12.473], [2.068, 2.263, 4.683], [9.63, 14.357, 13.366], [4.019, 7.835, 4.436], [13.756, 2.422, 2.188], [4.813, 4.02, 2.525], [0.985, 5.448, 14.518], [4.519, 0.059, 6.99], [2.92, 12.857, 3.823], [8.783, 7.889, 0.204], [12.273, 2.648, 13.109], [14.317, 12.461, 1.626], [11.192, 10.404, 12.139], [10.902, 5.174, 5.247], [11.748, 13.96, 8.5], [1.503, 9.511, 1.903], [6.49, 1.11, 11.047], [2.651, 13.39, 10.189], [8.579, 12.685, 10.383]]}}, "run_times": ["melt and quench on a learned NEP in LAMMPS, and an anneal on PET-MAD-S 1.6, 6 runs (100 atoms): 675 to 1,226 s each on 4 vCPUs (AMD EPYC, Intel Xeon).", "r²SCAN+rVV10 relaxation in VASP, 5 runs (100 atoms): 433 to 1,209 s each on 16 vCPUs (AMD EPYC, Intel Xeon).", "r²SCAN response to a field in VASP, 2 runs (100 atoms): 1,464 to 2,997 s each on 16 vCPUs (AMD EPYC, Intel Xeon).", "r²SCAN+rVV10 force constants in VASP, 2 runs (100 atoms): 423 to 739 s each on 16 vCPUs (AMD EPYC, Intel Xeon).", "r²SCAN+rVV10 elastic constants in VASP, 5 runs (100 atoms): 713 to 1,429 s each on 16 vCPUs (AMD EPYC, Intel Xeon).", "HSE06 levels in VASP, 3 runs (100 atoms): 148 to 236 s each on 16 vCPUs (AMD EPYC, Intel Xeon).", "r²SCAN optical spectrum in VASP, 3 runs (100 atoms): 549 to 749 s each on 16 vCPUs (AMD EPYC, Intel Xeon).", "r²SCAN response to a field in VASP, with no result: 5,948 s on 16 vCPUs (AMD EPYC)."]}